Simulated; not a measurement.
{"formula": "LaNi2GaN", "space_group": "Cmcm", "property": "orbital make-up of the electronic states", "method": {"name": "r²SCAN, with Löwdin's projections of the states", "program": "our DFT code", "known_error": "In our tests on 61 crystals, our DFT code and VASP agreed within 0.05 eV on a centre and 1 point on a share nine times in ten, but another choice of orbitals often changes a share by 10 to 60% of itself, and typically moves a centre by 0.1 eV, or by 0.3 for an early metal's d and 0.7 for a metal's p."}, "notes": ["Our DFT code projects the states on free atoms' orbitals, made orthogonal by Löwdin's method, and our own script averages over energy, so counts and shares are approximate.", "A shell's centre is the mean energy of the middle 80% of its filled states, over all its element's atoms, and its marks are the means around their 10% and 90% points. Its count includes its share of the bonds, so a formally empty shell has one too.", "What a shell has below the lowest energy that is counted, as in the 2s bands of N, O and F, is left out, so its count can be short.", "Energies are from the Fermi level, and states are counted down to −12 eV, or −17 for Ga 4s. A shell may have gaps between its marks, so its centre is a mean and needn't be a level. Weight in a distant band can pull a mark far out, and the centre too.", "Densities of states are of both spins, and are converged to about 5%, except beside narrow peaks and in dips. Those at the Fermi level are averaged over about 0.1 eV, so beside a steep edge they take in its tail.", "The rest of the states lies in shells that aren't named, such as most elements' outer s, or in no orbital, as between the atoms. Most metals' empty p shells aren't projected on, so their neighbours' counts and shares take in part of that weight.", "The d shell of La is wide enough to take in part of the neighbours' states, so its weight in the filled states and at the Fermi level can be too high.", "The f shell of La is empty in the free atom, so its count is mixed in from other states, and its weight in the filled states and at the Fermi level depends much on the projection."], "structure": {"cell": {"a": 3.743, "b": 11.289, "c": 6.973}, "sites": [["La", "4c", 0, 0.4576, 0.25], ["Ni", "8f", 0, 0.1634, 0.0557], ["Ga", "4c", 0, 0.7297, 0.25], ["N", "4a", 0, 0, 0]], "relaxed_in": "r²SCAN", "starting_structure": "a calculated one from the Alexandria database"}, "values": {"filled_shells": {"La 5d": {"electrons_per_atom": 1.9, "centre_eV": -2.83, "lower_mark_eV": -6.3, "upper_mark_eV": -0.6}, "La 4f": {"electrons_per_atom": 0.2, "centre_eV": -2.0, "lower_mark_eV": -4.8, "upper_mark_eV": -0.2}, "Ni 3d": {"electrons_per_atom": 8.7, "centre_eV": -1.85, "lower_mark_eV": -3.6, "upper_mark_eV": -0.6}, "Ga 4s": {"electrons_per_atom": 1.3, "centre_eV": -6.93, "lower_mark_eV": -8.3, "upper_mark_eV": -3.3}, "Ga 4p": {"electrons_per_atom": 2.2, "centre_eV": -2.85, "lower_mark_eV": -5.1, "upper_mark_eV": -1.0}, "N 2p": {"electrons_per_atom": 4.0, "centre_eV": -3.62, "lower_mark_eV": -5.3, "upper_mark_eV": -0.7}}, "states_at_the_fermi_level_per_eV_per_atom": 0.53, "mean_states_per_eV_per_atom_in_ranges_from_the_fermi_level": {"−1.5 to 0 eV": 1.14, "−0.3 to 0 eV": 0.82, "0 to 0.3 eV": 0.45, "0 to 1.5 eV": 0.43}, "shares_at_the_fermi_level_percent": {"Ni 3d": 56, "N 2p": 15, "La 5d": 11, "Ga 4p": 9, "La 4f": 3, "Ga 4s": 2, "the rest": 4}, "states_at_the_fermi_level_per_eV_per_atom_of_its_element": {"La 5d": 0.28, "La 4f": 0.069, "Ni 3d": 0.75, "Ga 4s": 0.043, "Ga 4p": 0.25, "N 2p": 0.39}}, "ground_state": {"method": "r²SCAN", "program": "our DFT code", "energy_above_hull_meV_per_atom": 113, "magnetic_order": "none"}, "notes_on_the_results": {"notes": ["Within 1.5 eV of the Fermi level the density of states, per eV and atom and averaged over about 0.1 eV, is highest (1.95) at the lower end of that range. Within 1.5 eV of the Fermi level it is lowest (0.34) at +0.70 eV."]}, "run_times": {"this_property": ["Our DFT code, r²SCAN single point with density of states (10 atoms, 500 k-points, 3,610-point k-mesh for the density of states): 27 s on 16 vCPUs (AMD EPYC)."]}}